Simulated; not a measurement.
{"molecule": "[CuBr]2", "what": "The cross section and rate for the ionisation of copper monobromide dimer by electrons, with its polarisability, in the gas", "formula": "Br2Cu2", "about": "Each species is calculated as one molecule in vacuum, in its lowest form found. Molecules are chosen to fill series, and some have never been made.", "series": ["The ions of the dimer of CuX, in the gas"], "method": {"structure": "The lowest form found of the neutral, a singlet, from starts that the learned potential OrbMol-v2 proposed. It was relaxed in ωB97X-D3(BJ), in PySCF.", "cross_section": "The binary-encounter-Bethe (BEB) model of Kim and Rudd (Phys. Rev. A 50, 3954), a formula with no fitted constant, on the binding and kinetic energies of Hartree–Fock orbitals from PySCF 2.15.1. Those are in def2-TZVP. The level with the largest share (86%) of the orbital that ωB97X-D3(BJ)'s ion lacks is moved to ωB97M-V's vertical ionisation energy, as is any that lies above that, and the others keep Hartree–Fock's energies, which are often too deep. The rates depend strongly on those levels, so they're rougher than the peak. It's the total over all the ions that a collision gives, but leaves out excitation followed by autoionisation. Orbitals of like energies are listed together. Atoms beyond Ne have that basis uncontracted, and SBKJC core potentials, after Huo and Kim (Chem. Phys. Lett. 319, 576). Ionisation from those cores is left out.", "on_G₀W₀'s_levels": "The same sum, on ωB97X-D3(BJ)'s orbitals in that basis, with their binding energies from PySCF's G₀W₀ (density-fitted, by analytic continuation), and with no level moved. Each estimates a band of the photoelectron spectrum, without spin–orbit coupling, though beyond about 20 eV a real band often breaks up into satellites. Levels that DFT puts deeper than 40 eV only keep DFT's energies, and are marked so. A level's make-up is Löwdin's, in the free atoms' orbitals.", "dipole_and_polarisability": "ωB97M-V without its VV10 term, in PySCF, with all electrons in x2c-TZVPPall and diffuse functions. The polarisability is the electronic part alone, from the dipole in small static fields."}, "checks_against_measurements": ["On 1 measured peak cross section of a transition metal's compound, BEB on Hartree–Fock's levels is off by 0.30 Å² (2.0%), but that is too few to judge. BEB on G₀W₀'s levels is off by 9.7%.", "The rates, and the cross sections away from the peak, aren't checked.", "On 23 measured first photoelectron bands of transition metals' compounds (mostly closed shells), G₀W₀ is off by a mean of 0.25 eV (2.6%) and at most 0.7 eV, which passes the limit of 5% that was set beforehand. Their deeper levels aren't checked.", "On 16 measured polarisabilities (of hydrides, halides, three metallocenes and OsO4), ωB97M-V is off by a mean of 0.31 Å³ (3.6%), which passes the limit of 6% that was set beforehand, as do its trends. It had no case like this one, so this counts as unchecked."], "vertical_ionisation_energy_eV": {"ωB97M-V": 9.16, "PBE0-D3(BJ)": 8.89, "r²SCAN-D4": 8.53, "B2GP-PLYP-D3(BJ)": 8.99, "CCSD(T)": 9.24}, "Hartree–Fock_orbitals_[binding_eV,kinetic_eV,electrons]": [[10.3, 73.4, 2, "moved to the ionisation energy"], [10.5, 44.6, 2], [10.7, 82.3, 2], [11.0, 28.6, 2], [11.3, 22.9, 2], [12.5, 62.7, 2], [14.0, 256.0, 6], [14.2, 255.5, 2], [14.3, 225.9, 2], [14.6, 197.1, 2], [14.7, 232.0, 4], [15.2, 218.3, 2], [15.3, 196.2, 2], [27.2, 14.3, 4], [92.7, 137.0, 12], [141.3, 72.0, 4]], "BEB_cross_section_Å²": {"10 eV": 0.0753, "12 eV": 0.67, "15 eV": 2.28, "20 eV": 5.02, "30 eV": 8.54, "50 eV": 11.7, "70 eV": 12.7, "100 eV": 12.8, "200 eV": 11.1, "500 eV": 7.39, "1000 eV": 4.78}, "its_peak": {"eV": 86, "Å²": 12.8}, "BEB_rate_coefficient_for_Maxwellian_electrons_m³_per_s": {"kT = 2 eV": {"value": 3.7e-16, "with_the_methods'_highest_and_lowest_ionisation_energies": [3.6e-16, 4.3e-16]}, "kT = 3 eV": {"value": 2.9e-15, "with_the_methods'_highest_and_lowest_ionisation_energies": [2.9e-15, 3.2e-15]}, "kT = 5 eV": {"value": 1.8e-14, "with_the_methods'_highest_and_lowest_ionisation_energies": [1.8e-14, 1.9e-14]}, "kT = 10 eV": {"value": 8.9e-14, "with_the_methods'_highest_and_lowest_ionisation_energies": [8.9e-14, 9.2e-14]}}, "on_G₀W₀'s_levels": {"G₀W₀_levels_[binding_eV,kinetic_eV,electrons,make-up]": [[9.0, 142.6, 2, "53% Br 4p, 45% Cu 3d"], [9.1, 186.8, 2, "61% Cu 3d, 30% Br 4p"], [9.5, 123.8, 2, "62% Br 4p, 38% Cu 3d"], [10.2, 190.7, 2, "71% Cu 3d, 28% Br 4p"], [10.3, 99.2, 2, "68% Br 4p, 31% Cu 3d"], [10.3, 259.7, 6, "99% Cu 3d"], [10.4, 223.8, 2, "86% Cu 3d"], [11.0, 222.0, 2, "89% Cu 3d"], [11.1, 88.8, 2, "70% Br 4p, 29% Cu 3d"], [11.5, 158.1, 4, "65% Cu 3d, 34% Br 4p"], [12.2, 94.5, 2, "56% Br 4p, 39% Cu 3d"], [12.5, 127.3, 2, "53% Cu 3d, 45% Br 4p"], [12.9, 56.3, 2, "66% Br 4p, 20% Cu 3d"], [23.5, 14.2, 4, "92% Br 4s"], [79.2, 136.8, 12, "100% Cu 3p", "DFT's"], [122.9, 71.8, 4, "100% Cu 3s", "DFT's"]], "BEB_cross_section_Å²": {"10 eV": 0.115, "12 eV": 0.846, "15 eV": 2.58, "20 eV": 5.13, "30 eV": 8.74, "50 eV": 12.3, "70 eV": 13.6, "100 eV": 14.2, "200 eV": 13.0, "500 eV": 8.93, "1000 eV": 5.84}, "its_peak": {"eV": 105, "Å²": 14.2}, "BEB_rate_coefficient_for_Maxwellian_electrons_m³_per_s": {"kT = 2 eV": 4.4e-16, "kT = 3 eV": 3.3e-15, "kT = 5 eV": 1.9e-14, "kT = 10 eV": 9.3e-14}, "agreement": "Its first level, at 9.05 eV, is 1% below ωB97M-V's vertical ionisation energy without its spin–orbit shift. Its peak is 11% above that on Hartree–Fock's levels, and its rate at kT = 3 eV is 11% above theirs."}, "in_ωB97M-V": {"dipole_moment_D": 0.0, "mean_polarisability_Å³": 12.4}, "atoms_in_ωB97X-D3(BJ)_Å": "Cu 0.000 0.000 0.000; Br -1.240 1.356 -1.506; Cu -1.738 -0.964 -1.384; Br -0.499 -2.319 0.123", "run_times": ["ωB97X-D3(BJ) relaxations of a neutral species, with its vibrations, and its single points in four functionals and with spin–orbit coupling, and its ions at that structure, its Hartree–Fock orbitals and its dipole in small fields, in PySCF (4 atoms): 572 s on 4 vCPUs (AMD EPYC).", "ωB97X-D3(BJ) single points of a neutral and its cation, with the neutral's Hartree–Fock orbitals and G0W0 levels, in PySCF (4 atoms): 203 s on 4 vCPUs (Intel Xeon)."]}